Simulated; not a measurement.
{"formula": "WPd12", "space_group": "Im-3", "property": "optical response and colour of a metal", "method": {"name": "r²SCAN", "program": "dft", "known_error": "In our tests on 21 metals, its reflectance near 633 nm missed the measured one by 4 percentage points in the median, but by 19 to 28 in copper, TiN and AuAl₂, and in an earlier test by 38 in VN."}, "notes": ["The spectrum is that of independent particles, without local fields or spin–orbit coupling. The free electrons' damping isn't calculated, but taken as 0.1 eV. The transitions between bands are smeared by 0.1 eV, and their lifetimes, which would smooth peaks and dips, are left out.", "A reflectance is a flat surface's at normal incidence, and the colour is that of its mirror reflection in daylight. They and ε are means over polarisations. The film is free-standing and has that mean ε, and the sunlight is AM1.5G. The sphere is far smaller than the wavelength, and a value for a range is a mean over photon energy.", "The lowest plasmon is taken as the first energy at which ε₁ rises through zero with an ε₂ under 2, or under 5 if that zero is sharp. The strongest peak of energy loss can lie far higher. Over 8 eV ε₁ often grazes zero, so the plasmon can be many eV wide, and another zero could have counted. Its energy hasn't been tested against measurement."], "values": {"unscreened_plasma_energy_of_free_electrons_eV": 2.33, "lowest_plasmon_eV": 9.47, "interband_onset_eV": null, "reflectance_percent": {"450 nm": 61, "550 nm": 59, "633 nm": 60, "650 nm": 60}, "permittivity_at_633_nm": {"ε1": -1.8, "ε2": 28}, "interband_ε2": {"0.5 eV": 131, "0.75 eV": 63, "1 eV": 40, "1.25 eV": 31, "1.5 eV": 27, "2 eV": 27, "3 eV": 18, "5 eV": 6.0}, "plasmonic_quality_−ε1/ε2_at_633_nm": 0.07, "colour_CIELAB": {"L*": 81, "a*": 0, "b*": -1, "C*": 1}, "sunlight_absorbed_by_an_opaque_piece_percent": 37, "daylight_through_a_10_nm_film_percent": 17, "absorption_of_a_small_sphere_in_water_um2_per_um3": {"400 to 700 nm": 12, "700 to 1350 nm": 4.6}, "mean_interband_ε2_from_800_to_2500_nm": 51}, "structure": {"cell": {"a": 7.386}, "sites": [["W", "2a", 0, 0, 0], ["Pd", "24g", 0, 0.1835, 0.3071]], "relaxed_in": "r²SCAN", "starting_structure": "a calculated one from the Open Quantum Materials Database"}, "ground_state": {"method": "r²SCAN", "program": "dft", "energy_above_hull_meV_per_atom": 69, "magnetic_order": "none"}, "notes_on_the_results": {"notes": ["The mean ε₁ first rises through zero at 1.54 eV, but with an ε₂ of 26 that is too damped to count as a plasmon. The lowest zero that is sharp, or has little loss, is the plasmon at 9.47 eV.", "The mean ε₂ of the transitions between bands is already over 1 at 0.3 eV, the lowest energy that is looked at, so no onset is given. A clear window, in which it stays under 1 just above the plasmon, is looked for only where the plasmon lies under 5 eV.", "The absorption of a small sphere of it in water has no strong, clear peak between 0.5 and 5 eV, but rises to 89 μm² per μm³ by 5 eV. The sphere's plasmon needs ε₁ near −3.5 and a small ε₂."]}, "run_times": {"this_property": ["r²SCAN single point with independent-particle optics (13 atoms, 7×7×7 k-mesh, 242 bands, k·p interpolation between the k-points): 80 s on 4 vCPUs (Intel Xeon 6975P-C)."]}}